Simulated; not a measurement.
{"formula": "TaNi2Ir", "space_group": "Cmcm", "property": "relaxed structure and formation energy", "method": {"name": "r²SCAN", "program": "dft", "known_error": "On alloys and other crystals with few anions or none in our tests, it missed measured formation enthalpies by 0.05 eV per atom and volumes by 1.5% on average. Its competing phases and elements may have used any of our builds. Put on one zero, their energies agreed within 0.13 meV per atom in nine of ten, but about one magnetic run in fifty ended in another state."}, "notes": ["A learned potential took the relaxation's first steps, and DFT finished it. No distortion of lower symmetry was looked for, except any that an order of spins or orbitals brings, so the crystal may be unstable against one.", "The values with spin–orbit coupling rest on a further run, with no atom moved. All the others leave it out.", "The hull is built from a list of measured and predicted phases of these elements, in the same method. Most of those were relaxed by a learned potential and then loosely by DFT, which in a few left the potential's cell as it was.", "In our tests the cohesive energies of 22 transition metals missed by 0.4 eV per atom on average, and a compound carries its elements' errors in proportion.", "The states at the Fermi level are averaged over about 0.1 eV.", "The formation energy is relative to bcc Ta, ferromagnetic fcc Ni and fcc Ir."], "values": {"formation_energy_eV_per_atom": -0.496, "energy_above_hull_meV_per_atom": 0, "cohesive_energy_eV_per_atom": 6.59, "band_gap_eV": 0.0, "states_at_fermi_level_per_eV_per_atom": 0.28, "unenhanced_sommerfeld_coefficient_mJ_per_K2_per_mol_of_atoms": 0.66, "density_g_per_cm3": 15.65, "volume_Å3_per_atom": 13.01, "magnetic_order": "none", "formation_energy_with_spin_orbit_eV_per_atom": -0.5, "band_gap_with_spin_orbit_eV": 0.0, "states_at_fermi_level_with_spin_orbit_per_eV_per_atom": 0.29, "dimensions_of_bonding": 3, "is_polar": false, "nearest_neighbours_Å": {"Ni–Ir": 2.56, "Ta–Ni": 2.61}, "neighbours": {"Ta": "8 Ni (2 at 2.61, 4 at 2.65 and 2 at 2.68 Å) and 4 Ir (2 at 2.65 and 2 at 2.66 Å) [anticuboctahedron]", "Ni": "4 Ir (1 at 2.56, 2 at 2.63 and 1 at 2.73 Å), 4 Ni (2 at 2.58, 1 at 2.65 and 1 at 2.66 Å) and 4 Ta (1 at 2.61, 2 at 2.65 and 1 at 2.68 Å) [anticuboctahedron]", "Ir": "8 Ni (2 at 2.56, 4 at 2.63 and 2 at 2.73 Å) and 4 Ta (2 at 2.65 and 2 at 2.66 Å) [anticuboctahedron]"}, "shortest_distances_of_other_pairs_Å": {"Ir–Ir": 3.65, "Ta–Ta": 3.73}, "lowest_mixture_of_other_formulas": [{"formula": "TaNi3", "space_group": "I4/mmm", "share_of_atoms": 0.667, "formation_energy_eV_per_atom": -0.341, "structure_is_from": "the Materials Project"}, {"formula": "TaIr3", "space_group": "Pm-3m", "share_of_atoms": 0.333, "formation_energy_eV_per_atom": -0.751, "structure_is_from": "the Materials Project"}], "energy_above_that_mixture_meV_per_atom": -19}, "structure": {"cell": {"a": 5.304, "b": 9.164, "c": 4.283}, "sites": [["Ta", "4c", 0, 0.1675, 0.25], ["Ni", "8g", 0.2496, 0.4219, 0.25], ["Ir", "4c", 0, 0.6612, 0.25]], "relaxed_in": "r²SCAN", "before_relaxation": {"source": "a calculated one from the Open Quantum Materials Database", "space_group": "Cmcm", "cell": {"a": 5.339, "b": 9.241, "c": 4.311}, "sites": [["Ta", "4c", 0, 0.1675, 0.25], ["Ni", "8g", 0.2493, 0.4219, 0.25], ["Ir", "4c", 0, 0.662, 0.25]]}}, "notes_on_the_results": {"notes": ["Another structure of this formula, one built by analogy with a form of TaCoNi₂, in space group Amm2, lies 16 meV per atom above the crystal.", "The relaxed crystal is itself among the listed phases, one from OQMD.", "No lower state came from starting with parallel spins.", "Its electrons could fill whole bands, but these overlap the next by at least 0.76 eV."]}, "run_times": {"relaxation_and_ground_state": ["The learned potential PET-OMat, first guess at the structure, which DFT may not use (8 atoms): 9 s on 4 vCPUs (AMD EPYC).", "r²SCAN single point, 5 runs (8 atoms): from 9 s (300 k-points, light settings) to 17 s (300 k-points, spin-polarised, light settings) on 4 vCPUs (AMD EPYC), summing to 70 s.", "r²SCAN relaxation (8 atoms, 360 k-points, 5 steps): 9 s on 16 vCPUs (AMD EPYC).", "r²SCAN single point with band energies, 2 runs (8 atoms, 420 k-points): 14 s (bands at 386 k-points) and 25 s (bands at 1,160 k-points) on 16 vCPUs (AMD EPYC).", "r²SCAN single point with band energies, 2 runs (8 atoms, 420 k-points, bands at 22 k-points): 13 to 17 s each on 4 vCPUs (AMD EPYC).", "r²SCAN single point with density of states (8 atoms, 216 k-points, 1,728-point k-mesh for the density of states): 13 s on 16 vCPUs (AMD EPYC).", "r²SCAN+SOC single point with density of states (8 atoms, 216 k-points, 1,728-point k-mesh for the density of states): 23 s on 16 vCPUs (AMD EPYC).", "Together these used 30 vCPU-minutes."]}}